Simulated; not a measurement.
{"property": "core-level binding energies and their shifts (XPS)", "surface": "bare Si(100), with buckled dimers (p(2×2))", "species": "MoCl5 (molybdenum pentachloride), adsorbed whole. 4 of its Cl are each bonded to 1 Si of the surface.", "structure_from": "r²SCAN+rVV10 in our DFT code relaxed it, after a search with a learned potential. It's the lowest structure found in which the adsorbate stays whole, but the search also met a lower product of a reaction. In that functional it lies at -4.56 eV from the clean slab and the free adsorbate.", "series": ["Core levels after adsorption of compounds of Mo on bare Si(100), with buckled dimers (p(2×2)), changing the ligands", "Core levels after adsorption of the compounds MCl5 on bare Si(100), with buckled dimers (p(2×2)), changing the central atom M", "Core levels after adsorption of MoCl5 on the bare (100) faces of group IV, changing the crystal", "Core levels after adsorption of MoCl5 on Si(100), changing how the surface is ended"], "slab": "The slab was cut from the bulk crystal, with 7 atomic layers and an H-capped back. The lowest 2 layers and their H are held. Here its cell has 56 Si, 16 H, Mo and 5 Cl in all, on 1.18 nm², which makes 0.85 of the added species per nm². The p(2×2) buckling stands in for the real face's closely related c(4×2).", "definition": "A binding energy is the energy that takes one electron out of that atom's core shell, with the other electrons relaxed and the nuclei held, as in the main line of an X-ray photoelectron spectrum (XPS). It counts from the clean face's vacuum level, with the substrate's own lines held where they are on the clean face, as spectra are aligned in practice. A measured spectrum counts from the sample's Fermi level, and so lies several eV lower, so it's the distances between the lines here, the substrate's included, that compare with one. A shift is this line less the other, so that a positive one is a higher binding energy. Its initial-state part is the change in the depth of the shell's Kohn–Sham level without a hole, and its final-state part is the rest, which is negative where the hole is better screened. Satellites, multiplets and vibrations are left out.", "method": "Plane-wave PAW DFT in VASP 6.6.1, in r²SCAN, HSE06 and PBEsol, all on that one structure, with a cutoff of 450 eV, real-space projectors, Gaussian smearing of 0.05 eV, a shifted 2×2 mesh, and the Coulomb kernel cut off across the vacuum. The PAW files are Si_GW, H, Mo_sv and Cl_GW. Each energy is the difference of two self-consistent total energies, with and without the hole (ΔSCF). The hole is spherical and has no spin, and the rest of the core is frozen. The runs are spin-polarised, with the total moment held at 1 μB. The electron leaves the slab. Our own classical correction turns the thin slab, with a hole in every cell, into a thick solid with one hole. It treats the hole as a charge in a layered dielectric (after Komsa and Pasquarello, Phys. Rev. Lett. 110, 095505, 2013), whose permittivity is the slab's own answer to a field in r²SCAN. With a hole the bands' fillings are held, with few or no empty bands, so VASP's warnings of too few bands and of their order are expected. The energy is minimised until a step gains under 3 meV, or for at most 21 steps (twice, if those still gain over 30), in PBEsol from the ground state's orbitals, and then in each other functional from the last one's. That aims at the state which grows out of the ground state, though where the hole pulls an empty level down, electrons can drift into it. HSE06 took one point of that mesh, plus r²SCAN's change from there to the whole mesh. Charges are Bader's, from critic2, and count the hole's own. They're only a rough guide to a shift, since a hole makes its atom's basin swell, and the border between two atoms of one element moves easily. So a species' gain of Bader electrons overstates what the hole draws from the slab, most of all where its atom is bonded to the surface. A bond here is a distance within about 0.4 Å of the sum of two covalent radii.", "scale": "", "known_errors": "Our lab check was on bare and ended faces of Si, Ge, diamond and SiC, small organic molecules on Si and Ge, and bare III–V faces. r²SCAN missed 31 measured shifts between two lines of one element in one sample by 0.12 eV on average, or 25% of their mean size (HSE06 by 0.12 eV and PBEsol by 0.14 eV), and by 0.6 at most, and had the right sign in 24 of the 25 of 0.2 eV or more. It missed 6 distances between lines of unlike elements by 0.17 eV on average, or 0.06% (HSE06 by 0.16 eV and PBEsol by 0.24 eV), and by 0.3 at most. In a change of those from one species or surface to another it missed by 0.23 eV, or 25% of the changes' mean size. That met our own marks. It had no case like this one, with such a species on this sort of substrate, so these values' errors may be larger. A transition metal's own line in a compound is less sure: r²SCAN missed 6 measured shifts of Ti, Cr, Fe and Co between gases by 0.45 eV on average, or 18% (HSE06 by 0.30 eV). The scale of Mo is set in a metallic crystal, and carries over to other materials less well. On such scales r²SCAN's binding energies of gases were off from measurements by -0.1 to +0.1 eV for Sn, -1.2 to -0.3 eV for Ti, -1.1 to -0.3 eV for Cr, +0.3 to +0.4 eV for Fe and +0.2 to +0.9 eV for Co (at most 0.3%), and no other element was tested. A distance between such a line and another element's has that error too, and shifts between like compounds should be surer. On the molecules by which we chose the PAW files, r²SCAN's shifts differed on average from those of all-electron PySCF, whose whole core relaxes, by 0.17 eV for Mo (3%; 4 molecules; 0.04 eV in the final-state part alone), 0.09 eV for Cl (3%; 7 molecules; 0.03 eV in the final-state part alone) and 0.18 eV for Si (7%; 6 molecules; 0.11 eV in the final-state part alone). In tests on a few insulators and semiconductors, a line moved by 0.03 eV on average and 0.16 at most with the holes twice as far apart, at the same coverage (21 holes, in PBEsol); by 0.03 eV on average and 0.10 at most with a thicker slab (9 holes, in PBEsol); by 0.01 eV on average and 0.08 at most with a finer k-mesh (15 holes, in PBEsol); by 0.03 eV on average and 0.13 at most with a cutoff of 600 eV and exact projectors (9 holes, in r²SCAN). No shift of a surface species from a free molecule was checked against measurements, and such a one also has the error of the face's vacuum level. The lines are for this coverage, and include the field of the species in the other cells. In three PBEsol tests outside metals, a quarter of the coverage moved a line by 0.14 to 0.37 eV, or 14 to 27% of the species' change to the vacuum level. A line also depends on its structure: bonds 0.02 Å shorter moved one molecule's Hf 4f by 0.22 eV.", "substrate": {"about": "Its own lines are of a hole on one atom near the clean slab's middle, which is only 4 Å under its outermost atoms, moved by their initial-state shifts to the mean of that element's atoms there.", "standard_deviation_of_those_atoms'_levels_in_r²SCAN_eV": {"Si": 0.17}, "electronic_permittivity_in_the_slab's_middle_in_r²SCAN": 13.2, "change_of_the_vacuum_level_from_the_clean_face's_in_r²SCAN_eV": 0.12}, "lines": [{"line": "Mo 3d5/2", "atom": "Mo1", "which_is": "Mo in MoCl5, bonded to 5 Cl", "atoms_like_it_with_itself": 1, "bond_lengths_ang": {"Cl": [2.28, 2.47, 2.47, 2.5, 2.5]}, "height_over_the_clean_face's_outermost_heavy_atom_ang": 1.5, "doubt": "Its energy was slow to settle, probably as electrons drifted into a level that the hole pulls down. So every functional's value may include some or all of that transfer, and a measured line may be split, or lie higher. The atom has a moment, so its measured line is split by the hole's spin, and this is only about the mean of those parts.", "why_null": {"PBEsol": "Without a hole it has no gap, and so isn't the insulator that the correction for the hole's images needs."}, "shifts": [{"from": "free Mo(CO)6's Mo bonded to 6 C", "eV": {"HSE06": -0.68}, "initial-state_part_in_r²SCAN_eV": 2.18, "final-state_part_in_r²SCAN_eV": -3.06}], "in_r²SCAN": {"bader_charge_without_and_with_the_hole_e": [1.53, 1.17], "species'_gain_of_bader_electrons_with_the_hole": 0.99, "correction_for_the_hole's_images_already_included_eV": 2.39}}, {"line": "Cl 2p3/2", "atom": "Cl2", "which_is": "Cl in MoCl5, bonded to Mo, and to Si of the surface", "atoms_like_it_with_itself": 4, "bond_lengths_ang": {"Mo": [2.47], "surface Si": [2.25]}, "height_over_the_clean_face's_outermost_heavy_atom_ang": 1.6, "doubt": "Its energy was slow to settle, probably as electrons drifted into a level that the hole pulls down. So every functional's value may include some or all of that transfer, and a measured line may be split, or lie higher. ", "why_null": {"PBEsol": "Without a hole it has no gap, and so isn't the insulator that the correction for the hole's images needs."}, "shifts": [{"from": "free HCl's Cl bonded to H", "initial-state_part_in_r²SCAN_eV": 1.1, "final-state_part_in_r²SCAN_eV": -3.42}], "in_r²SCAN": {"bader_charge_without_and_with_the_hole_e": [-0.68, -0.06], "species'_gain_of_bader_electrons_with_the_hole": 0.52, "range_of_the_like_atoms'_initial-state_shifts_from_this_one_eV": [0.0, 0.1], "correction_for_the_hole's_images_already_included_eV": 2.46}}, {"line": "Cl 2p3/2", "atom": "Cl3", "which_is": "Cl in MoCl5, bonded to Mo", "atoms_like_it_with_itself": 1, "bond_lengths_ang": {"Mo": [2.28]}, "height_over_the_clean_face's_outermost_heavy_atom_ang": 3.8, "doubt": "Its energy was slow to settle, probably as electrons drifted into a level that the hole pulls down. So every functional's value may include some or all of that transfer, and a measured line may be split, or lie higher. ", "why_null": {"PBEsol": "Without a hole it has no gap, and so isn't the insulator that the correction for the hole's images needs."}, "shifts": [{"from": "free HCl's Cl bonded to H", "eV": {"r²SCAN": -3.74, "HSE06": -3.68}, "initial-state_part_in_r²SCAN_eV": 0.01, "final-state_part_in_r²SCAN_eV": -3.75}], "in_r²SCAN": {"bader_charge_without_and_with_the_hole_e": [-0.44, 0.09], "species'_gain_of_bader_electrons_with_the_hole": 0.69, "correction_for_the_hole's_images_already_included_eV": 2.78}}, {"line": "Si 2p3/2", "atom": "Si4", "which_is": "surface Si bonded to 3 Si, and to Cl of the species", "atoms_like_it_with_itself": 4, "bond_lengths_ang": {"Si": [2.36, 2.36, 2.41], "species Cl": [2.25]}, "height_over_the_clean_face's_outermost_heavy_atom_ang": -0.4, "doubt": "Its energy was slow to settle, probably as electrons drifted into a level that the hole pulls down. So every functional's value may include some or all of that transfer, and a measured line may be split, or lie higher. ", "why_null": {"r²SCAN": "Its electrons didn't reach self-consistency.", "HSE06": "Its electrons didn't reach self-consistency.", "PBEsol": "Without a hole it has no gap, and so isn't the insulator that the correction for the hole's images needs."}}], "agreement_of_the_functionals": {"shifts_whose_sign_they_agree_on": 3, "shifts_whose_sign_they_disagree_on": 0, "their_mean_span": "0.09 eV, or 4% of the shifts' mean size"}, "clean_face's_top_atoms'_binding_energies_in_r²SCAN_eV": ["Si bonded to 3 Si, 0.0 Å deep: 103.74", "Si bonded to 4 Si, 1.5 Å deep: 104.27", "Si bonded to 3 Si, 0.7 Å deep: 104.46"], "structure": {"about": "In Å, with z along the outward normal. The atoms with lines are numbered, and the rest of the species and the slab's nearest atoms follow.", "cell_ang": [[10.872, 0.0, 0.0], [0.0, 10.872, 0.0], [0.0, 0.0, 23.0]], "atoms": ["Mo1 0.00 0.00 0.00", "Cl2 2.47 0.03 0.08", "Cl3 -0.02 -0.02 2.28", "Si4 -0.65 3.33 -1.89", "Cl 0.03 2.47 0.08", "Cl -0.03 -2.50 0.08", "Cl -2.50 -0.03 0.08", "Si 0.48 -3.26 -1.95", "Si -3.26 0.47 -1.95", "Si 3.33 -0.66 -1.89", "Si -1.42 1.42 -3.04", "Si 1.28 4.14 -2.97", "Si -2.31 5.01 -1.40", "Si -0.02 -5.43 -4.45", "Si -2.77 2.73 -4.46", "Si -3.92 4.06 -2.89", "Si -1.40 -4.27 -2.94"]}, "run_times": ["the ground state of a slab in VASP, in PBEsol and then r²SCAN, with its answer to a field (78 atoms): 1,701 s on 16 vCPUs (AMD EPYC).", "the ground state of a slab in VASP, in PBEsol and then r²SCAN and then HSE06 (78 atoms): 742 s on 16 vCPUs (AMD EPYC).", "a core hole of a slab in VASP, in PBEsol and then r²SCAN, 4 runs (78 atoms): 621 to 754 s each on 16 vCPUs (AMD EPYC, Intel Xeon).", "a core hole of a slab in VASP, in PBEsol and then r²SCAN and then HSE06, 4 runs (78 atoms): 747 to 1,161 s each on 16 vCPUs (AMD EPYC, Intel Xeon)."]}